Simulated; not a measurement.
{"formula": "C12H10CoN4O6V2", "space_group": "P-1", "property": "band gap and magnetic moments under pressure", "method": {"name": "r²SCAN+rVV10, from cells of slightly less and more volume with the shape and atoms relaxed, at 0 K", "program": "dft", "known_error": "In our tests of r²SCAN on nine mostly stiff crystals without moments, the gap's dE/d ln V was on average 1.0 eV from the measured one and its dE/dP 7 meV per GPa, though a soft crystal's error per GPa can be many times that, and those tests say nothing of a magnet's slopes."}, "notes": ["The remaining notes are on the crystal's structure and ground state.", "Without a U, the gap in r²SCAN+rVV10 of a compound with moments on an open d shell can be several times too narrow.", "r²SCAN+rVV10 can choose the wrong magnetic order, or give one to a crystal that really has none."], "caution": "Some of these results are doubtful; see the notes after them.", "values": {"gap_slope_with_pressure_meV_per_GPa": 22.9, "gap_slope_with_log_volume_eV": -0.45, "least_direct_gap_slope_with_log_volume_eV": null, "log_moment_slope_with_log_volume": 0.11, "hydrostatic_bulk_modulus_GPa": 19.7}, "structure": {"cell": {"a": 7.789, "b": 8.604, "c": 11.494, "alpha": 105.84, "beta": 95.76, "gamma": 101.51}, "sites": [["Co", "2i", 0.117, 0.3316, 0.4095], ["V", "2i", 0.2625, 0.7612, 0.472], ["V", "2i", 0.3471, 0.0278, 0.3123], ["C", "2i", 0.0472, 0.5475, 0.7964], ["C", "2i", 0.1517, 0.3419, 0.9486], ["C", "2i", 0.1854, 0.7951, 0.804], ["C", "2i", 0.2115, 0.2575, 0.0256], ["C", "2i", 0.2235, 0.5123, 0.9764], ["C", "2i", 0.2338, 0.2102, 0.6186], ["C", "2i", 0.2662, 0.7616, 0.9016], ["C", "2i", 0.3424, 0.3386, 0.1275], ["C", "2i", 0.3474, 0.597, 0.0818], ["C", "2i", 0.3525, 0.2441, 0.7224], ["C", "2i", 0.3947, 0.4586, 0.6496], ["C", "2i", 0.409, 0.5092, 0.1556], ["O", "2i", 0.0943, 0.7959, 0.5446], ["O", "2i", 0.2017, 0.147, 0.3152], ["O", "2i", 0.246, 0.5578, 0.4248], ["O", "2i", 0.2545, 0.8361, 0.3418], ["O", "2i", 0.4112, 0.9907, 0.1797], ["O", "2i", 0.4658, 0.8583, 0.5717], ["N", "2i", 0.0494, 0.6613, 0.7392], ["N", "2i", 0.1778, 0.6025, 0.8962], ["N", "2i", 0.2615, 0.3448, 0.5738], ["N", "2i", 0.4545, 0.4032, 0.7426], ["H", "2i", 0.0459, 0.5719, 0.2295], ["H", "2i", 0.0542, 0.2746, 0.8672], ["H", "2i", 0.1584, 0.1247, 0.0047], ["H", "2i", 0.1304, 0.0997, 0.5741], ["H", "2i", 0.2166, 0.9044, 0.7746], ["H", "2i", 0.3753, 0.8359, 0.9725], ["H", "2i", 0.3725, 0.1716, 0.783], ["H", "2i", 0.3908, 0.267, 0.1817], ["H", "2i", 0.3941, 0.7304, 0.1062], ["H", "2i", 0.4521, 0.5776, 0.6389]], "relaxed_in": "r²SCAN+rVV10", "starting_structure": "a measured one from the Crystallography Open Database"}, "ground_state": {"method": "r²SCAN+rVV10", "program": "dft", "energy_above_hull_meV_per_atom": 183, "band_gap_eV": 1.43, "magnetic_order": "antiferromagnetic"}, "notes_on_the_results": {"notes": ["With 2% less and more volume (steps of 0.02 in ln V), and the shape and atoms relaxed, in the same magnetic order, the pressure changes by +0.42 and −0.36 GPa, which is a bulk modulus of 19.7 GPa. Each 1% of volume changes a by 0.34%, b by 0.25% and c by 0.30%, and the angles too.", "The r²SCAN+rVV10 gap changes by +8 meV when squeezed and by −10 meV when stretched, so dE/d ln V is −0.45 eV and dE/dP is 22.9 meV per GPa.", "The least direct gap changes by −7 meV when squeezed and by −13 meV when stretched. Those make no single slope. The squeezed side alone gives a dE/d ln V of 0.33 eV and the stretched side −0.67, and neither counts as a result.", "The integral of the spin density's size, which is 0.09 μB per atom, changes by −0.23% when squeezed and by +0.22% when stretched, so d ln m/d ln V is 0.11.", "A slope of under 1 eV in the volume is within the method's error, so even its sign is unsure.", "The remaining notes are on the crystal's structure and ground state.", "Its volume ends 5% smaller than in the measured structure from which it began."]}, "run_times": {"this_property": ["r²SCAN+rVV10 relaxation in a fixed cell, 11 runs (70 atoms, 60 k-points, spin-polarised): from 5.7 min (7 steps) to 15 min (9 steps) on 16 vCPUs, summing to 1.7 h.", "r²SCAN+rVV10 single point with band energies, 3 runs (70 atoms, 60 k-points, spin-polarised): from 2.2 min to 4.9 min (both of those: bands at 54 k-points) on 16 vCPUs, summing to 12 min.", "Together these used 30 vCPU-hours."]}}